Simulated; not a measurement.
{"formula": "CaPdZn4", "space_group": "F-43m", "property": "optical response and colour of a metal", "method": {"name": "r²SCAN", "program": "dft", "known_error": "In our tests on 21 metals, its reflectance near 633 nm missed the measured one by 4 percentage points in the median, but by 19 to 28 in copper, TiN and AuAl₂, and in an earlier test by 38 in VN."}, "notes": ["The spectrum is that of independent particles, without local fields or spin–orbit coupling. The free electrons' damping isn't calculated, but taken as 0.1 eV. The transitions between bands are smeared by 0.1 eV, and their lifetimes, which would smooth peaks and dips, are left out.", "A reflectance is a flat surface's at normal incidence, and the colour is that of its mirror reflection in daylight. They and ε are means over polarisations. The film is free-standing and has that mean ε, and the sunlight is AM1.5G. The sphere is far smaller than the wavelength, and a value for a range is a mean over photon energy. The dip is the lowest clear local minimum from 390 to 750 nm, and its place is only rough.", "The lowest plasmon is taken as the first energy at which ε₁ rises through zero with an ε₂ under 2, or under 5 if that zero is sharp. The strongest peak of energy loss can lie far higher. Over 8 eV ε₁ often grazes zero, so the plasmon can be many eV wide, and another zero could have counted. Its energy hasn't been tested against measurement."], "values": {"unscreened_plasma_energy_of_free_electrons_eV": 1.67, "lowest_plasmon_eV": 12.27, "interband_onset_eV": 0.89, "reflectance_percent": {"450 nm": 58, "550 nm": 68, "633 nm": 68, "650 nm": 68}, "permittivity_at_633_nm": {"ε1": -8.7, "ε2": 38}, "dip_in_reflectance": {"wavelength_nm": 400, "reflectance_percent": 48}, "interband_ε2": {"0.5 eV": 0.0, "0.75 eV": 0.01, "1 eV": 8.2, "1.25 eV": 58, "1.5 eV": 62, "2 eV": 37, "3 eV": 12, "5 eV": 6.1}, "plasmonic_quality_−ε1/ε2_at_633_nm": 0.23, "colour_CIELAB": {"L*": 85, "a*": -2, "b*": 8, "C*": 8}, "sunlight_absorbed_by_an_opaque_piece_percent": 37, "daylight_through_a_10_nm_film_percent": 15, "absorption_of_a_small_sphere_in_water_um2_per_um3": {"400 to 700 nm": 14, "700 to 1350 nm": 1.7}, "mean_interband_ε2_from_800_to_2500_nm": 26}, "structure": {"cell": {"a": 7.243}, "sites": [["Ca", "4a", 0, 0, 0], ["Pd", "4c", 0.25, 0.25, 0.25], ["Zn", "16e", 0.6235, 0.6235, 0.6235]], "relaxed_in": "r²SCAN", "starting_structure": "a calculated one from the Alexandria database"}, "ground_state": {"method": "r²SCAN", "program": "dft", "energy_above_hull_meV_per_atom": 25, "magnetic_order": "none"}, "notes_on_the_results": {"notes": ["The mean ε₁ first rises through zero at 0.26 eV, but with an ε₂ of 13 that is too damped to count as a plasmon. The lowest zero that is sharp, or has little loss, is the plasmon at 12.27 eV.", "Up to 8 eV, the mean ε₂ of the transitions between bands has a local peak of 67 at 1.4 eV. It first reaches 1 at 0.89 eV. A clear window, in which it stays under 1 just above the plasmon, is looked for only where the plasmon lies under 5 eV.", "The absorption of a small sphere of it in water has no strong, clear peak between 0.5 and 5 eV, but rises to 87 μm² per μm³ by 5 eV. The sphere's plasmon needs ε₁ near −3.5 and a small ε₂."]}, "run_times": {"this_property": ["r²SCAN single point with independent-particle optics (6 atoms, 9×9×9 k-mesh, 79 bands, k·p interpolation between the k-points): 25 s on 4 vCPUs (AMD EPYC)."]}}